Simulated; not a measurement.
{"formula": "Na2AgCdBr6", "space_group": "P1", "property": "relaxed structure and formation energy", "method": {"name": "r²SCAN+rVV10", "program": "dft"}, "notes": ["A learned potential took the relaxation's first steps, and DFT finished it. No distortion of lower symmetry was looked for, except any that an order of spins or orbitals brings, so the crystal may be unstable against one.", "The hull is built from a list of measured and predicted phases of these elements, in the same method. Most of those were relaxed by a learned potential and then loosely by DFT, which in a few left the potential's cell as it was.", "In our tests the cohesive energies of 22 transition metals missed by 0.4 eV per atom on average, and a compound carries its elements' errors in proportion.", "A label such as Na1 counts that element's sites, in the structure's order.", "The formation energy is relative to bcc Na, fcc Ag, hcp Cd and solid Br₂.", "Our list of phases has no other structure of this formula, so none was compared.", "Its gap is called direct or indirect in the zone of the magnetic cell, which is twice as large as the crystal's primitive cell and folds its bands.", "r²SCAN+rVV10 can choose the wrong magnetic order, or give one to a crystal that really has none."], "caution": "Some of these results are doubtful; see the notes after them.", "values": {"formation_energy_eV_per_atom": -1.07, "energy_above_hull_meV_per_atom": 57, "cohesive_energy_eV_per_atom": 2.64, "band_gap_eV": 0.36, "gap_is_direct": false, "least_direct_gap_eV": 0.43, "density_g_per_cm3": 4.4, "volume_Å3_per_atom": 28.14, "magnetic_order": "antiferromagnetic", "kind_of_order_is_decided_in_this_method": true, "net_moment_μB_per_formula_unit": 0.0, "dimensions_of_bonding": 3, "is_polar": true, "nearest_neighbours_Å": {"Ag–Br": 2.62, "Cd–Br": 2.62, "Na–Br": 2.83}, "neighbours": {"Na1 and Na2": "6 Br at 2.83 to 3.11 Å [NaBr₆ octahedron, angles 75 to 108°]", "Ag": "6 Br (4 at 2.62 to 2.65 and 2 at 3.02 to 3.09 Å) [AgBr₆ octahedron, uneven bonds, angles 85 to 94°]", "Cd": "6 Br at 2.62 to 2.91 Å [CdBr₆ octahedron, uneven bonds, angles 85 to 98°]", "Br1, Br2, Br3 and Br6": "1 Ag at 2.62 to 2.65 Å, 1 Cd at 2.80 to 2.91 Å and 2 Na at 2.87 to 3.11 Å", "Br4 and Br5": "1 Cd at 2.62 to 2.68 Å, 2 Na at 2.83 to 2.96 Å and 1 Ag at 3.02 to 3.09 Å"}, "shortest_distances_of_other_pairs_Å": {"Na–Ag": 3.71, "Na–Cd": 3.73}, "lowest_mixture_of_other_formulas": [{"formula": "NaBr", "space_group": "Fm-3m", "share_of_atoms": 0.4, "formation_energy_eV_per_atom": -1.8, "structure_is_from": "the Materials Project"}, {"formula": "CdBr2", "space_group": "P6_3mc", "share_of_atoms": 0.3, "formation_energy_eV_per_atom": -1.048, "structure_is_from": "the Materials Project"}, {"formula": "Ag3Br4", "space_group": "C2/m", "share_of_atoms": 0.233, "formation_energy_eV_per_atom": -0.397, "structure_is_by_analogy": true}, {"formula": "Br2", "share_of_atoms": 0.067}], "energy_above_that_mixture_meV_per_atom": 57}, "structure": {"cell": {"a": 7.021, "b": 7.063, "c": 7.459, "alpha": 62.04, "beta": 89.67, "gamma": 63.16}, "sites": [["Na", "1a", 0, 0, 0], ["Na", "1a", 0.4946, 0.0119, 0.5042], ["Ag", "1a", 0.1915, 0.6078, 0.5815], ["Cd", "1a", 0.6913, 0.6092, 0.0884], ["Br", "1a", 0.0833, 0.4897, 0.3256], ["Br", "1a", 0.2991, 0.7531, 0.8097], ["Br", "1a", 0.4135, 0.7697, 0.319], ["Br", "1a", 0.5818, 0.0849, 0.84], ["Br", "1a", 0.7948, 0.1418, 0.2985], ["Br", "1a", 0.9209, 0.5033, 0.7967]], "relaxed_in": "r²SCAN+rVV10", "before_relaxation": {"source": "a calculated one from the Alexandria database", "space_group": "P1", "cell": {"a": 7.191, "b": 7.229, "c": 7.593, "alpha": 62.09, "beta": 89.56, "gamma": 63.94}, "sites": [["Na", "1a", 0, 0, 0], ["Na", "1a", 0.4884, 0.0175, 0.5033], ["Ag", "1a", 0.1871, 0.6096, 0.5857], ["Cd", "1a", 0.6911, 0.6065, 0.095], ["Br", "1a", 0.0787, 0.4921, 0.3333], ["Br", "1a", 0.3013, 0.7498, 0.8114], ["Br", "1a", 0.4072, 0.7675, 0.3226], ["Br", "1a", 0.5858, 0.0692, 0.8509], ["Br", "1a", 0.79, 0.1501, 0.2956], ["Br", "1a", 0.9217, 0.5034, 0.8016]]}}, "notes_on_the_results": {"notes": ["Through its 6 Br, Na1 shares a face with 1 Ag, edges with 3 Cd, and corners with 6 Na (Na–Br–Na 119 to 131°) and 3 Ag. Through its 6 Br, Na2 shares a face with 1 Cd, edges with 3 Ag, and corners with 6 Na (Na–Br–Na 119 to 131°) and 3 Cd. Through its 6 Br, Ag shares a face with 1 Na, edges with 3 Na, and corners with 3 Na and 6 Cd. Through its 6 Br, Cd shares a face with 1 Na, edges with 3 Na, and corners with 3 Na and 6 Ag.", "In r²SCAN+rVV10, a gap as narrow as this crystal's is often half the real one, or less."], "on_the_method": {"known_error": "On compounds with a large volume per atom in our tests, it missed measured formation enthalpies by 0.06 eV per atom and volumes by 1.7% on average. Its competing phases and elements may have used any of our builds. Put on one zero, their energies agreed within 0.13 meV per atom in nine of ten, but about one magnetic run in fifty ended in another state."}}, "run_times": {"relaxation_and_ground_state": ["The learned potential PET-MAD, first guess at the structure, which DFT may not use (10 atoms): 19 s on 4 vCPUs (Intel Xeon).", "r²SCAN+rVV10 single point, 13 runs (spin-polarised): from 8 s (20 atoms, 32 k-points, light settings) to 53 s (10 atoms, 192 k-points) on 16 vCPUs, summing to 5.0 min.", "r²SCAN+rVV10 single point (10 atoms, 4×4×4 k-mesh, light settings): 22 s on 4 vCPUs (Intel Xeon).", "r²SCAN+rVV10 relaxation (10 atoms, 4×4×4 k-mesh, spin-polarised, 6 steps): 33 s on 16 vCPUs (Intel Xeon).", "r²SCAN+rVV10 single point with band energies, 3 runs (20 atoms, 72 k-points, spin-polarised): from 74 s (bands at 15 k-points) to 3.4 min (bands at 146 k-points) on 16 vCPUs (Intel Xeon), summing to 6.8 min.", "Together these used 3.3 vCPU-hours."]}}